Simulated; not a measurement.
{"formula": "TiMn", "space_group": "Fd-3m", "property": "magnetic moments under pressure", "method": {"name": "r²SCAN, from cells of slightly less and more volume with the shape and atoms relaxed, at 0 K", "program": "dft", "known_error": "In our tests of r²SCAN on three strongly magnetic metals, the net moment's fall with pressure was within 12% of the measured one in two of them, but three times too small in YFe₂, and in 29 crystals whose d ln m/d ln V was 1 or more, another meta-GGA found no magnetic order in half, and typically differed by a factor of two in the rest."}, "notes": ["r²SCAN can give V, Cr or Mn moments that are too large, or that the real metal lacks, and may then make it far too soft. In one test, on ten metals in which a third or more of the atoms were of those elements and had at least 1 μB, three bulk moduli were 24 to 43% below the measured ones, and the rest within 18%.", "The remaining notes are on the crystal's structure and ground state.", "r²SCAN can give a metal moments that are too large, or that the real one lacks, and can choose the wrong order.", "r²SCAN's large moments on Mn made several metals' volumes over 5% too large in our tests."], "caution": "Some of these results are doubtful; see the notes after them.", "structure": {"origin_choice": 2, "cell": {"a": 6.364}, "sites": [["Ti", "8a", 0.125, 0.125, 0.125], ["Mn", "8b", 0.375, 0.375, 0.375]], "relaxed_in": "r²SCAN", "starting_structure": "a calculated one from the Alexandria database"}, "values": {"log_moment_slope_with_log_volume": 0.76, "hydrostatic_bulk_modulus_GPa": 90.5}, "ground_state": {"method": "r²SCAN", "program": "dft", "energy_above_hull_meV_per_atom": 16, "magnetic_order": "ferrimagnetic"}, "notes_on_the_results": {"notes": ["With 2% less and more volume (steps of 0.02 in ln V), and the shape and atoms relaxed, in the same magnetic order, the pressure changes by +1.88 and −1.74 GPa, which is a bulk modulus of 90.5 GPa.", "The integral of the spin density's size, which is 2.79 μB per atom, changes by −1.54% when squeezed and by +1.50% when stretched, so d ln m/d ln V is 0.76. The net moment changes by +0.003 and −0.004 μB per formula unit.", "Its elastic constants didn't settle whether the structure is mechanically stable, and these results are for it with its symmetry kept.", "The remaining notes are on the crystal's structure and ground state.", "The crystal's relaxation moved far from the starting structure.", "The crystal's relaxation began in space group Imma with 4 atoms in the primitive cell, and ended within 0.03 Å of the higher symmetry of space group Fd-3m.", "The crystal lies 16 meV per atom above another structure of this formula, one built by analogy in space group Pm-3m."]}, "run_times": {"this_property": ["r²SCAN relaxation in a fixed cell, 3 runs (4 atoms, 15×15×15 k-mesh, spin-polarised, 1 step): 20 s each on 4 vCPUs (Intel Xeon), summing to 60 s."]}}